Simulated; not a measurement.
{"formula": "ScCuP2", "space_group": "Fmm2", "property": "optical response and colour of a metal", "method": {"name": "r²SCAN", "program": "dft", "known_error": "In our tests on 21 metals, its reflectance near 633 nm missed the measured one by 4 percentage points in the median, but by 19 to 28 in copper, TiN and AuAl₂, and in an earlier test by 38 in VN."}, "notes": ["The spectrum is that of independent particles, without local fields or spin–orbit coupling. The free electrons' damping isn't calculated, but taken as 0.1 eV. The transitions between bands are smeared by 0.1 eV, and their lifetimes, which would smooth peaks and dips, are left out.", "A reflectance is a flat surface's at normal incidence, and the colour is that of its mirror reflection in daylight. They and ε are means over polarisations. The film is free-standing and has that mean ε, and the sunlight is AM1.5G. The sphere is far smaller than the wavelength, and a value for a range is a mean over photon energy.", "r²SCAN puts the filled d bands of Cu too high, so any transitions from them begin too low, in a true metal by some tenths of an eV.", "The lowest plasmon is taken as the first energy at which ε₁ rises through zero with an ε₂ under 2, or under 5 if that zero is sharp. The strongest peak of energy loss can lie far higher. Over 8 eV ε₁ often grazes zero, so the plasmon can be many eV wide, and another zero could have counted. Its energy hasn't been tested against measurement."], "caution": "The crystal's structure or ground state is in some doubt; see the notes after the results.", "values": {"unscreened_plasma_energy_of_free_electrons_eV": 3.41, "least_unscreened_plasma_energy_over_polarisations_eV": 1.68, "polarisation_of_plasmon_and_onset": "along c", "lowest_plasmon_eV": 18.59, "interband_onset_eV": null, "reflectance_percent": {"450 nm": 50, "550 nm": 50, "633 nm": 50, "650 nm": 50}, "permittivity_at_633_nm": {"ε1": 11, "ε2": 21}, "interband_ε2": {"0.5 eV": 13, "0.75 eV": 19, "1 eV": 18, "1.25 eV": 21, "1.5 eV": 19, "2 eV": 21, "3 eV": 17, "5 eV": 10}, "colour_CIELAB": {"L*": 76, "a*": -1, "b*": 0, "C*": 1}, "sunlight_absorbed_by_an_opaque_piece_percent": 49, "daylight_through_a_10_nm_film_percent": 21, "width_of_hyperbolic_range_eV": 0.19, "absorption_of_a_small_sphere_in_water_um2_per_um3": {"400 to 700 nm": 11, "700 to 1350 nm": 4.2}, "mean_interband_ε2_from_800_to_2500_nm": 18}, "structure": {"cell": {"a": 5.062, "b": 18.897, "c": 5.068}, "sites": [["Sc", "8c", 0, 0.1157, 0], ["Cu", "8b", 0.25, 0.25, 0.2503], ["P", "8c", 0, 0.1668, 0.5], ["P", "8d", 0.2217, 0, 0.7241]], "relaxed_in": "r²SCAN", "starting_structure": "a calculated one from the Alexandria database"}, "ground_state": {"method": "r²SCAN", "program": "dft", "energy_above_hull_meV_per_atom": 58, "magnetic_order": "none"}, "notes_on_the_results": {"notes": ["The free electrons' plasma energy is 3.41 eV (2.6 along a, 1.7 along b and 5.0 along c). The plasmon is given for light polarised along c, where the crystal conducts best. That polarisation's ε₁ first rises through zero at 1.06 eV, but with an ε₂ of 23 that is too damped to count as a plasmon. The lowest zero that is sharp, or has little loss, is the plasmon at 18.59 eV.", "Up to 8 eV, the mean ε₂ of the transitions between bands has local peaks of 21 at 1.2 eV and 21 at 2.4 eV. For light polarised along c, the ε₂ of the transitions between bands is already over 1 at 0.3 eV, the lowest energy that is looked at, so no onset is given. A clear window, in which it stays under 1 just above the plasmon, is looked for only where the plasmon lies under 5 eV.", "At 633 nm, depending on the polarisation, it reflects 52% along a, 46% along b and 51% along c, a contrast of 6 points.", "The absorption of a small sphere of it in water has no strong, clear peak between 0.5 and 5 eV, but rises to 50 μm² per μm³ by 5 eV. The sphere's plasmon needs ε₁ near −3.5 and a small ε₂.", "From 0.38 eV to 0.57 eV the crystal is hyperbolic: ε₁ is negative for one polarisation and positive for another, and in both larger in size than ε₂. The loss matters least at 0.40 eV, where ε is −11 + 17i along a, 8.9 + 5.6i along b and −108 + 72i along c. Its lower end is set by the positive ε₁, and just beyond it ε is 5.9 + 6.5i along b. Its upper end is set by the negative ε₁, and just beyond it ε is −43 + 43i along c.", "The remaining notes are on the crystal's structure and ground state.", "Another structure of this formula, one built by analogy with a form of YCuP₂, in space group P4/nmm, lies 16 meV per atom below the crystal."]}, "run_times": {"this_property": ["r²SCAN single point with independent-particle optics (8 atoms, 576 k-points, 89 bands, k·p interpolation between the k-points): 2.4 min on 4 vCPUs (Intel Xeon)."]}}